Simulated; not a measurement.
{"series": "Capture at the levels of Co_Mg in rock-salt MgO", "what_changes": "the charge", "about": "These values are gathered from the members' own records, and the series may have further members that aren't given here. A pair of members is compared in the methods that have both. The methods disagree on it if two put it in opposite orders, each by more than any stated margin, and it's otherwise too close to tell if one is within that margin. Signs are counted likewise. A percentage is null where the mean size is within the margin. Agreement between methods doesn't show that they're right.", "quantities": [{"quantity": "the level above the valence band, in eV", "methods_and_checks": ["DFT, in supercells of 120 to 224 sites, with the screened hybrid HSE06, r²SCAN with 1/ε∞ of exact exchange (DD-r²SCAN), the middle-range hybrid HISS and plain r²SCAN. Each has its own band edges and its own curves, along the line between the two charges' minima. A small v is a vacancy. HSE06's levels passed their lab check, missing 55 measured ones, mostly in Si, Ge and GaN, by 0.13 eV on average (10% of the gap), while HISS's and r²SCAN's failed it. HSE06's differences within a host missed by 0.14 eV, nearly their own mean size, its only three in oxides were about 0.4 eV too shallow, and no gate oxide or silicon nitride was checked."], "members": [{"member": "(+2/+1)", "note": "Its own record has further notes.", "HSE06": 0.44, "DD-r²SCAN": 1.17, "HISS": 0.66, "r²SCAN": 0.09}, {"member": "(0/-1)", "HSE06": 5.07, "DD-r²SCAN": 6.5, "HISS": 5.71, "r²SCAN": 4.08}], "agreement": {"margin": 0.03, "all methods": {"on_each_member's_sign": {"disagree": 0}, "on_each_pair's_order": {"disagree": 0}}, "DD-r²SCAN against HSE06": {"on_each_member's_sign": {"disagree": 0}, "on_each_pair's_order": {"disagree": 0}, "mean_difference": 1.08, "mean_absolute_difference_as_percent_of_the_mean_size": 39.2, "mean_absolute_difference_in_changes_between_members_as_percent_of_their_mean_size": 15.1}, "HISS against HSE06": {"on_each_member's_sign": {"disagree": 0}, "on_each_pair's_order": {"disagree": 0}, "mean_difference": 0.43, "mean_absolute_difference_as_percent_of_the_mean_size": 15.6, "mean_absolute_difference_in_changes_between_members_as_percent_of_their_mean_size": 9.1}, "r²SCAN against HSE06": {"on_each_member's_sign": {"disagree": 0}, "on_each_pair's_order": {"disagree": 0}, "mean_difference": -0.67, "mean_absolute_difference_as_percent_of_the_mean_size": 24.3, "mean_absolute_difference_in_changes_between_members_as_percent_of_their_mean_size": 13.8}}}, {"quantity": "the mean of the two charges' relaxation energies, in eV", "methods_and_checks": ["DFT, in supercells of 120 to 224 sites, with the screened hybrid HSE06, r²SCAN with 1/ε∞ of exact exchange (DD-r²SCAN), the middle-range hybrid HISS and plain r²SCAN. Each has its own band edges and its own curves, along the line between the two charges' minima. A small v is a vacancy. These missed their lab check: 20 in HSE06, mostly in GaN, were too large by 0.17 eV on average (53% of their mean), as an offset and not a factor, though changes within a host were good to 28%."], "members": [{"member": "(+2/+1)", "note": "Its own record has further notes.", "HSE06": 0.94, "DD-r²SCAN": 0.95, "HISS": 1.01, "r²SCAN": 0.86}, {"member": "(0/-1)", "HSE06": 1.21, "DD-r²SCAN": 1.28, "HISS": 1.28, "r²SCAN": 1.17}], "agreement": {"margin": 0.03, "all methods": {"on_each_member's_sign": {"disagree": 0}, "on_each_pair's_order": {"disagree": 0}}, "DD-r²SCAN against HSE06": {"on_each_member's_sign": {"disagree": 0}, "on_each_pair's_order": {"disagree": 0}, "mean_difference": 0.04, "mean_absolute_difference_as_percent_of_the_mean_size": 3.7, "mean_absolute_difference_in_changes_between_members_as_percent_of_their_mean_size": 22.2}, "HISS against HSE06": {"on_each_member's_sign": {"disagree": 0}, "on_each_pair's_order": {"disagree": 0}, "mean_difference": 0.07, "mean_absolute_difference_as_percent_of_the_mean_size": 6.5, "mean_absolute_difference_in_changes_between_members_as_percent_of_their_mean_size": 0.0}, "r²SCAN against HSE06": {"on_each_member's_sign": {"disagree": 0}, "on_each_pair's_order": {"disagree": 0}, "mean_difference": -0.06, "mean_absolute_difference_as_percent_of_the_mean_size": 5.6, "mean_absolute_difference_in_changes_between_members_as_percent_of_their_mean_size": 14.8}}}, {"quantity": "the classical barrier to capturing a hole, in eV, where the level is in the gap and the curves give one under 2.5", "methods_and_checks": ["DFT, in supercells of 120 to 224 sites, with the screened hybrid HSE06, r²SCAN with 1/ε∞ of exact exchange (DD-r²SCAN), the middle-range hybrid HISS and plain r²SCAN. Each has its own band edges and its own curves, along the line between the two charges' minima. A small v is a vacancy. These missed their lab check: half of 16 in HSE06 were 0.12 to 2.3 eV where the measured activation energy is under 0.09, so a high one doesn't show that the real capture is slow."], "members": [{"member": "(+2/+1)", "note": "Its own record has further notes.", "HSE06": 0.06, "DD-r²SCAN": 0.02, "HISS": 0.03}, {"member": "(0/-1)", "note": "HSE06's is over 2.5."}]}]}